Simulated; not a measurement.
{"step": "Ta(HBr)NBr2* → TaNBr2* + HBr*", "face": "ε-TaN(10-11)", "about": "Part of a network of reactions for the thermal atomic layer deposition of TaN on itself. The slab was cut from the crystal at rev-vdW-DF2's lattice (a = 5.210, c = 2.913 Å), and is 9.2 Å thick, with its lowest 58% of atoms held and N outermost. In rev-vdW-DF2 it had the lowest surface energy of 12 endings with the film's own formula, of 4 low-index faces that aren't polar, each in its smallest cell. In rev-vdW-DF2's tests of this slab with Cl, CO and an adatom, a finer k-mesh than the energies' moved an energy of adsorption by up to 0.02 eV (0.7%), a wider cell (where the site was the same) by 0.006 eV (0.3%), and more held layers by 0.03 eV (1.1%), where the percentages are of those energies' mean size. Vibrations are taken on a rigid slab, so by the reduced mass the stretch of a bond to one of its N, other than H's, can be a quarter or more too low. The film is taken to be this form of the crystal, though it may grow in another, or be amorphous.", "method": "Plane-wave PAW DFT in our DFT code. rev-vdW-DF2 made the structures and vibrations, from starts that learned potentials proposed, and r²SCAN+rVV10, optB88-vdW and RPBE are single points on those structures. optB88-vdW is close kin to rev-vdW-DF2, so their agreement shows little, and RPBE has no dispersion, so it binds large fragments too weakly. A star marks what is adsorbed. Each fragment is alone in its cell on a clean face, where a film that grows is crowded and rough. Energies are electronic, with no zero-point energy unless they say so. The slab is Ta48N48, with its lowest 56 atoms held, in a cell of 1.12 nm² by 27.5 Å, with a dipole correction. Its k-mesh is 2×2 shifted for structures and 3×3 shifted for energies, which are extrapolated from a Gaussian smearing of 0.2 eV. Each energy had a search for lower electronic states. rev-vdW-DF2's also tested for a magnet, and the other methods have spin only where it found one. Wavenumbers are with the slab held still, so by the reduced mass the stretch of a bond to one of its atoms is too low, by up to about half where that atom is much the lighter. Reactants and products are each at their lowest found, and apart, from runs that aren't among those timed here. Atoms count as bonded within 1.22 times the sum of their covalent radii plus 0.1 Å, and hollows of different stacking aren't told apart.", "search": "The learned potential PET-MAD began 18 scans and 40 guesses with the bonds half made, and refined the lowest, which it also tried at 24 other places. Another learned potential climbed from 32 copies of the lowest tops. DFT tried 2 of the lowest paths, and a lower one may exist. Moves between sites and conformers are taken to be faster than the step. One calculator jumped between all these structures, which is the likely cause of any warning on its trajectory's energy.", "known_errors": ["Against 15 barriers of small molecules on Ru, Rh, Ir and NiAl, derived from measurements (three are those of functionals that match molecular beams, one of them RPBE), the mean absolute error was 0.41 eV (46% of the mean size) in rev-vdW-DF2, 0.50 (55%) in r²SCAN+rVV10, 0.35 (39%) in optB88-vdW and 0.16 (18%) in RPBE. On average rev-vdW-DF2 put the 7 from the gas 0.56 eV (77%) too low, the 5 splittings on the surface 0.29 eV (31%) too low and the 3 recombinations 0.28 eV (22%) too high. In rev-vdW-DF2, 29 differences between them of over 0.2 eV (0.87 on average) were 58% off, and 86% had the right sign. So rev-vdW-DF2 missed our pass mark (0.2 eV and 25%, with differences under 50% off and 85% right in sign). RPBE met it. Trends between faces are barely tested. No measured case had a halogen, a precursor or a large ligand, or was on Mo or a silicide.", "In all 26 whole reactions that were checked against tabulated enthalpies (of metal halides, carbonyls and RuO₄), all four methods put the way from the gaseous precursor to the film too far uphill, by a mean 1.6 to 1.9 eV a molecule (47% to 57% of the mean size). Their spread doesn't show this error, and how it's shared among the steps is unknown.", "A random 162 steps were searched again on PET-MAD alone, about three times as hard and from another seed. In rev-vdW-DF2 its top was over 0.1 eV lower (about 14% of a typical barrier) in 24, and that much higher in 11. Only 10 of the lower ones were converged saddles that lead to the products, and those were at most 0.5 eV lower.", "As a test of the program alone, VASP made r²SCAN+rVV10 single points on the same structures for 1099 steps of smaller fragments without spin. Its barriers differed from our DFT code's by a mean 0.004 eV (0.6% of their mean size), and by at most 0.03."], "outcome": "On the lowest proposed path DFT found no saddle, and its start relaxed straight to the products. The top is no stationary point: DFT relaxed it with its reacting coordinates held where PET-MAD's path was highest, and with springs on any other bond within the adsorbate that was about to part.", "top_above_the_reactants_eV": {"r²SCAN+rVV10": 0.02, "optB88-vdW": 0.0, "RPBE": 0.0}, "reaction_energy_eV": {"rev-vdW-DF2": -0.7, "r²SCAN+rVV10": -0.78, "optB88-vdW": -0.72, "RPBE": -0.67, "range": "0.11 eV, 15% of their mean size (0.08 eV without RPBE)", "signs": "agree"}, "rates": {"about": "By transition-state theory, at kT/h over the highest in free energy of the top and the two sides, with no tunnelling, diffusion or count of equivalent paths. Where two fragments meet, a constant is per site, and is to be multiplied by both coverages. The adsorbate's atoms vibrate harmonically on a rigid slab, with imaginary modes and those under 50 cm⁻¹ raised to that, which understates the entropy of what is loosely bound.", "°C": [200, 300, 400], "forward": {"rev-vdW-DF2_zero_point_change_to_the_top_eV": 0.01, "rev-vdW-DF2_prefactor_over_the_top_at_300_°C_per_s": "1.4e+12", "log10_rate_constant_per_s": {"rev-vdW-DF2": [12.3, 12.3, 12.3], "r²SCAN+rVV10": [11.8, 11.9, 11.9], "optB88-vdW": [12.0, 12.0, 12.0], "RPBE": [12.1, 12.1, 12.1], "range": [0.5, 0.4, 0.4], "range_without_RPBE": [0.5, 0.4, 0.4]}}, "backward": {"rev-vdW-DF2_zero_point_change_to_the_top_eV": 0.02, "rev-vdW-DF2_prefactor_over_the_top_at_300_°C_per_s": "1.9e+12", "log10_rate_constant_per_s": {"rev-vdW-DF2": [4.8, 6.1, 7.0], "r²SCAN+rVV10": [3.4, 5.0, 6.1], "optB88-vdW": [4.3, 5.7, 6.7], "RPBE": [4.9, 6.2, 7.1], "range": [1.5, 1.2, 1.0], "range_without_RPBE": [1.4, 1.1, 0.9]}}}, "in_rev-vdW-DF2": {"apart": {"Ta(HBr)NBr2*": "Ta to 1 N and 2 Ta; Br to 1 Ta (×2); N to 2 Ta", "TaNBr2*": "Ta to 1 N and 4 Ta; Br to 1 Ta; N to 2 Ta", "HBr*": "Br to 1 Ta"}, "along_the_path": {"top": {"eV_against_the_top_on_the_structures_mesh": 0.0, "parting_Ta1–Br2_Å": 3.78, "bonded": "Ta to 2 N and 4 Ta; Br to 1 Ta; N to 2 Ta"}, "after": {"eV_against_the_top_on_the_structures_mesh": 0.0, "parting_Ta1–Br2_Å": 3.69, "bonded": "Ta to 2 N and 4 Ta; Br to 1 Ta; N to 2 Ta"}}, "at_the_top": {"bonds_to_the_slab_Å": {"Ta1–N(s)": [2.0, 2.24], "Ta1–Ta(s)": [2.73, 3.37, 3.38, 3.47], "Br4–Ta(s)": [2.65], "N6–Ta(s)": [2.06, 2.15]}, "own_bonds_Å": {"Br2–H3": 1.45, "Ta1–Br4": 2.66, "Ta1–Br5": 2.49, "Ta1–N6": 1.95}, "bader_charge_e": -0.53, "bader_charges_e": {"Ta1": 2.04, "Br2": -0.11, "H3": 0.11, "Br4": -0.58, "Br5": -0.55, "N6": -1.43}, "work_function_eV": {"clean": 4.28, "with_it": 4.5}, "d_band_centre_of_the_bonded_atoms_when_clean_eV": 0.92, "largest_move_of_a_slab_atom_Å": 0.13, "wavenumbers_cm-1": "29i 22 38 48 55 71 95 130 143 154 203 242 295 325 334 488 710 2411", "structure_Å": "Ta1 0.00 0.00 1.17; Br2 0.70 3.47 2.51; H3 1.52 3.15 3.67; Br4 2.46 0.24 2.15; Br5 -0.82 -0.70 3.41; N6 -1.45 1.15 0.56; Ta(s) -1.20 0.07 -1.28; Ta(s) 0.81 -2.55 -0.88; Ta(s) 0.78 2.68 -0.89; N(s) 0.86 0.63 -0.80; Ta(s) 2.97 0.04 -0.45; N(s) -0.71 -1.55 0.11; Ta(s) -2.34 2.68 -0.49"}}, "notes": ["Another path has a saddle in rev-vdW-DF2, at +0.31 eV from this top."], "run_times": ["a search for a fragment's poses with the learned potential PET-MAD (102 atoms): 699 s on 16 vCPUs (AMD EPYC).", "a search for a step's saddles with the learned potential PET-MAD (102 atoms): 1,278 s on 16 vCPUs (AMD EPYC).", "rev-vdW-DF2 search for a saddle and its ends in our DFT code, with the learned potential PET-MAD choosing the steps, 2 runs (102 atoms): 941 to 4,134 s each on 16 vCPUs (AMD EPYC, Intel Xeon).", "rev-vdW-DF2 relaxation of a slab in our DFT code (96 atoms): 72 s on 16 vCPUs (AMD EPYC).", "rev-vdW-DF2 single point on a slab in our DFT code, with a search for lower electronic states, 3 runs (96 to 102 atoms): 88 to 726 s each on 16 vCPUs (AMD EPYC, Intel Xeon).", "r²SCAN+rVV10 single point on a slab in our DFT code, with a search for lower electronic states, 2 runs (96 to 102 atoms): 280 to 388 s each on 16 vCPUs (AMD EPYC, Intel Xeon).", "optB88-vdW single point on a slab in our DFT code, with a search for lower electronic states, 2 runs (96 to 102 atoms): 127 to 311 s each on 16 vCPUs (Intel Xeon).", "RPBE single point on a slab in our DFT code, with a search for lower electronic states, 2 runs (96 to 102 atoms): 103 to 193 s each on 16 vCPUs (Intel Xeon).", "searches for saddles and their ends with a learned potential, and not DFT (102 atoms): 27 s on one shared H100.", "rev-vdW-DF2 force constants of an adsorbate by finite differences in our DFT code (102 atoms): 1,186 s on 16 vCPUs (AMD EPYC)."]}